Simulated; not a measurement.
{"formula": "Pd6Au2Si", "space_group": "Amm2", "property": "Mössbauer parameters", "of": {"nucleus": "197Au"}, "method": {"name": "r²SCAN", "program": "dft", "known_error": "Those of linear gold(I) were 11 to 38% too small, and those of square-planar gold(III) up to 1.9 mm/s off, most of all where the measured one is near zero."}, "notes": ["Spin–orbit coupling is left out, which can move the gradients at and beside Au. In our tests it moved some heavy elements' by next to nothing, and Bi's in Bi₂Se₃ by over half."], "structure": {"cell": {"a": 2.87, "b": 12.833, "c": 7.549}, "sites": [["Pd", "2a", 0, 0, 0], ["Pd", "2b", 0.5, 0, 0.3325], ["Pd", "4d", 0, 0.1177, 0.582], ["Pd", "4e", 0.5, 0.1751, 0.8943], ["Au", "4d", 0, 0.1755, 0.2154], ["Si", "2b", 0.5, 0, 0.7434]], "relaxed_in": "r²SCAN", "starting_structure": "a calculated one from the Alexandria database"}, "values": {"sites": {"Au": {"isomer_shift_mm_per_s": null, "quadrupole_splitting_mm_per_s": -0.53, "Vzz_1e21_V_per_m2": -4.98, "asymmetry": 0.14, "Vzz_axis": "at 36° to its shortest bond (to Pd)"}}}, "ground_state": {"method": "r²SCAN", "program": "dft", "energy_above_hull_meV_per_atom": 42, "magnetic_order": "none"}, "notes_on_the_results": {"notes": ["The parameters are for atoms at rest. Velocities are for the γ ray of 77.3 keV. The splitting has the sign of eQVzz, for the ground level's tabulated quadrupole moment Q of +547 mb (Stone, IAEA, INDC(NDS)-0833, 2021).", "At Au the isomer shift comes out as +1.00 mm/s.", "By Löwdin's projections in the DFT code, Au's d orbitals hold 9.73 electrons, and dxy + dx²−y² − (dxz + dyz)/2 − dz² is +0.01, with z along the axis of Vzz. These counts move charge from anions to cations, so they compare only between sites with like neighbours, and to about 0.03 electron. A positive imbalance makes Vzz more positive, but uneven p orbitals, which aren't counted, often outweigh it.", "The isomer shift is against a source in Pt, from the density at the nucleus by a straight line that is fitted to the measured shifts of 12 sites. It misses those by nearly a fifth of their range, so the shift isn't given as a value."]}, "run_times": {"this_property": ["r²SCAN single point with electric field gradients (9 atoms, 2,880 k-points): 3.9 min on 4 vCPUs (Intel Xeon).", "r²SCAN single point with electric field gradients on a coarser k-mesh as a check (9 atoms, 1,320 k-points): 2.9 min on 4 vCPUs (Intel Xeon).", "r²SCAN single point (9 atoms, 660 k-points): 75 s on 4 vCPUs (AMD EPYC).", "Together these used 32 vCPU-minutes."]}}